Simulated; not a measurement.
{"series": "Wet etching by peracetic acid, as an oxidant, with 3 further water molecules: Si(SiH₃)–SiH₃, with H or F on the centre", "what_changes": "the number of F groups on the centre", "about": "These values are gathered from the members' own records, and the series may have further members that aren't given here. A pair of members is compared in the methods that have both. The methods disagree on it if two put it in opposite orders, each by more than any stated margin, and it's otherwise too close to tell if one is within that margin. Signs are counted likewise. A percentage is null where the mean size is within the margin. Agreement between methods doesn't show that they're right.", "quantities": [{"quantity": "the free-energy barrier at 25 °C, in kJ/mol, as the largest rise from the separate reactants, their complex or an intermediate", "methods_and_checks": ["Each cluster is a free molecule, whose name gives the bond that breaks after a dash, or as atoms 1 and 2 of its SMILES, and one step's rate isn't a film's etch rate. The functionals' values are def2-TZVPD single points by PySCF 2.15.1, in SMD water unless another continuum is named, on B3LYP-D4's structures, which a learned potential proposed, and with B3LYP-D4's vibrations. Any CCSD(T) is Psi4 1.11's DLPNO, with MP2's correction to the basis limit and ωB97M-V's solvation. The separate reactants are the cluster alone, and the etchant with its waters, each at 1 mol/L but for water, which is pure. Every method's barrier is along the path whose top is the lowest found by ωB97M-V, though it may start from a minimum beside that path, and every method's highest free energy is on that same path, which needn't be the lowest by the other methods. These calculations missed their check against measurements. ωB97M-V's barriers are 13 kJ/mol (17%) off on average for molecules in water, and order 49 of 53 clearly different pairs rightly, but its differences are about as far off as the measured ones are large. Against films' etch rates it's 27 kJ/mol (30%) off for Si, Ge and their compounds, and 44 (54%) too low for metals' oxides. It orders only 24 of 35 clear pairs of films rightly, and wrongly makes nitride faster than silica in dilute HF, and Ge slower than Si in H₂O₂.", "In our oxidations by peroxides, ωB97M-V is on average 14 kJ/mol (about 12% of the barrier) above CCSD(T) at 100 highest saddles whose O–O is over 1.7 Å, by up to 49, but on average level with it at 292 shorter ones. So a barrier with a long O–O is probably too high, and its choice between two mechanisms with unlike O–O lengths is unreliable.", "The products' complex is the lowest oxidised form that was found, which may lie further steps beyond the last saddle."], "members": [{"member": "SiH(SiH₃)F–SiH₃", "note": "Oxidation in several steps.", "ωB97M-V": 76.3, "PBE0-D3(BJ)": 63.4, "r²SCAN-D4": 32.6, "LC-ωPBE-D3(BJ)": 93.8, "ωB97M-V in C-PCM": 90.4}, {"member": "Si(SiH₃)F₂–SiH₃", "note": "Oxidation in several steps.", "ωB97M-V": 58.2, "PBE0-D3(BJ)": 45.7, "r²SCAN-D4": 28.0, "LC-ωPBE-D3(BJ)": 74.0, "CCSD(T)": 60.0, "ωB97M-V in C-PCM": 72.2}], "agreement": {"margin": 4.0, "all methods": {"on_each_member's_sign": {"agree": 2, "disagree": 0}, "on_each_pair's_order": {"agree": 1, "disagree": 0}}, "PBE0-D3(BJ) against ωB97M-V": {"on_each_member's_sign": {"agree": 2, "disagree": 0}, "on_each_pair's_order": {"agree": 1, "disagree": 0}, "mean_difference": -12.7, "mean_absolute_difference_as_percent_of_the_mean_size": 18.9, "mean_absolute_difference_in_changes_between_members_as_percent_of_their_mean_size": 2.2}, "r²SCAN-D4 against ωB97M-V": {"on_each_member's_sign": {"agree": 2, "disagree": 0}, "on_each_pair's_order": {"agree": 1, "disagree": 0}, "mean_difference": -37.0, "mean_absolute_difference_as_percent_of_the_mean_size": 54.9, "mean_absolute_difference_in_changes_between_members_as_percent_of_their_mean_size": 74.6}, "LC-ωPBE-D3(BJ) against ωB97M-V": {"on_each_member's_sign": {"agree": 2, "disagree": 0}, "on_each_pair's_order": {"agree": 1, "disagree": 0}, "mean_difference": 16.6, "mean_absolute_difference_as_percent_of_the_mean_size": 24.8, "mean_absolute_difference_in_changes_between_members_as_percent_of_their_mean_size": 9.4}, "ωB97M-V in C-PCM against ωB97M-V": {"on_each_member's_sign": {"agree": 2, "disagree": 0}, "on_each_pair's_order": {"agree": 1, "disagree": 0}, "mean_difference": 14.1, "mean_absolute_difference_as_percent_of_the_mean_size": 20.9, "mean_absolute_difference_in_changes_between_members_as_percent_of_their_mean_size": 0.6}}}, {"quantity": "the path's highest free energy above the separate reactants at 25 °C, in kJ/mol", "methods_and_checks": ["Each cluster is a free molecule, whose name gives the bond that breaks after a dash, or as atoms 1 and 2 of its SMILES, and one step's rate isn't a film's etch rate. The functionals' values are def2-TZVPD single points by PySCF 2.15.1, in SMD water unless another continuum is named, on B3LYP-D4's structures, which a learned potential proposed, and with B3LYP-D4's vibrations. Any CCSD(T) is Psi4 1.11's DLPNO, with MP2's correction to the basis limit and ωB97M-V's solvation. The separate reactants are the cluster alone, and the etchant with its waters, each at 1 mol/L but for water, which is pure. Every method's barrier is along the path whose top is the lowest found by ωB97M-V, though it may start from a minimum beside that path, and every method's highest free energy is on that same path, which needn't be the lowest by the other methods. These calculations missed their check against measurements. ωB97M-V's barriers are 13 kJ/mol (17%) off on average for molecules in water, and order 49 of 53 clearly different pairs rightly, but its differences are about as far off as the measured ones are large. Against films' etch rates it's 27 kJ/mol (30%) off for Si, Ge and their compounds, and 44 (54%) too low for metals' oxides. It orders only 24 of 35 clear pairs of films rightly, and wrongly makes nitride faster than silica in dilute HF, and Ge slower than Si in H₂O₂.", "In our oxidations by peroxides, ωB97M-V is on average 14 kJ/mol (about 12% of the barrier) above CCSD(T) at 100 highest saddles whose O–O is over 1.7 Å, by up to 49, but on average level with it at 292 shorter ones. So a barrier with a long O–O is probably too high, and its choice between two mechanisms with unlike O–O lengths is unreliable.", "The products' complex is the lowest oxidised form that was found, which may lie further steps beyond the last saddle."], "members": [{"member": "SiH(SiH₃)F–SiH₃", "ωB97M-V": 76.3, "PBE0-D3(BJ)": 63.4, "r²SCAN-D4": 32.6, "LC-ωPBE-D3(BJ)": 93.8, "ωB97M-V in C-PCM": 90.4}, {"member": "Si(SiH₃)F₂–SiH₃", "ωB97M-V": 58.2, "PBE0-D3(BJ)": 45.7, "r²SCAN-D4": 28.0, "LC-ωPBE-D3(BJ)": 74.0, "CCSD(T)": 60.0, "ωB97M-V in C-PCM": 72.2}], "agreement": {"margin": 4.0, "all methods": {"on_each_member's_sign": {"agree": 2, "disagree": 0}, "on_each_pair's_order": {"agree": 1, "disagree": 0}}, "PBE0-D3(BJ) against ωB97M-V": {"on_each_member's_sign": {"agree": 2, "disagree": 0}, "on_each_pair's_order": {"agree": 1, "disagree": 0}, "mean_difference": -12.7, "mean_absolute_difference_as_percent_of_the_mean_size": 18.9, "mean_absolute_difference_in_changes_between_members_as_percent_of_their_mean_size": 2.2}, "r²SCAN-D4 against ωB97M-V": {"on_each_member's_sign": {"agree": 2, "disagree": 0}, "on_each_pair's_order": {"agree": 1, "disagree": 0}, "mean_difference": -37.0, "mean_absolute_difference_as_percent_of_the_mean_size": 54.9, "mean_absolute_difference_in_changes_between_members_as_percent_of_their_mean_size": 74.6}, "LC-ωPBE-D3(BJ) against ωB97M-V": {"on_each_member's_sign": {"agree": 2, "disagree": 0}, "on_each_pair's_order": {"agree": 1, "disagree": 0}, "mean_difference": 16.6, "mean_absolute_difference_as_percent_of_the_mean_size": 24.8, "mean_absolute_difference_in_changes_between_members_as_percent_of_their_mean_size": 9.4}, "ωB97M-V in C-PCM against ωB97M-V": {"on_each_member's_sign": {"agree": 2, "disagree": 0}, "on_each_pair's_order": {"agree": 1, "disagree": 0}, "mean_difference": 14.1, "mean_absolute_difference_as_percent_of_the_mean_size": 20.9, "mean_absolute_difference_in_changes_between_members_as_percent_of_their_mean_size": 0.6}}}, {"quantity": "the free energy of the whole reaction with the neutral reagent, between separate molecules with no explicit water at 25 °C, in kJ/mol", "methods_and_checks": ["Each cluster is a free molecule, whose name gives the bond that breaks after a dash, or as atoms 1 and 2 of its SMILES, and one step's rate isn't a film's etch rate. The functionals' values are def2-TZVPD single points by PySCF 2.15.1, in SMD water unless another continuum is named, on B3LYP-D4's structures, which a learned potential proposed, and with B3LYP-D4's vibrations. Any CCSD(T) is Psi4 1.11's DLPNO, with MP2's correction to the basis limit and ωB97M-V's solvation. The separate reactants are the cluster alone, and the etchant with its waters, each at 1 mol/L but for water, which is pure.", "Against eight measured equilibria, ωB97M-V's net reactions are 28 kJ/mol (109%) too favourable for the four in which HF replaces a borate's OH, and 6 (47%) off on average for the rest."], "members": [{"member": "SiH(SiH₃)F–SiH₃", "ωB97M-V": -530.9, "PBE0-D3(BJ)": -501.8, "r²SCAN-D4": -509.1, "LC-ωPBE-D3(BJ)": -520.7, "CCSD(T)": -537.8, "ωB97M-V in C-PCM": -531.2}, {"member": "Si(SiH₃)F₂–SiH₃", "ωB97M-V": -553.1, "PBE0-D3(BJ)": -524.6, "r²SCAN-D4": -532.9, "LC-ωPBE-D3(BJ)": -543.3, "CCSD(T)": -561.4, "ωB97M-V in C-PCM": -553.8}], "agreement": {"margin": 4.0, "all methods": {"on_each_member's_sign": {"agree": 2, "disagree": 0}, "on_each_pair's_order": {"agree": 1, "disagree": 0}}, "PBE0-D3(BJ) against ωB97M-V": {"on_each_member's_sign": {"agree": 2, "disagree": 0}, "on_each_pair's_order": {"agree": 1, "disagree": 0}, "mean_difference": 28.8, "mean_absolute_difference_as_percent_of_the_mean_size": 5.3, "mean_absolute_difference_in_changes_between_members_as_percent_of_their_mean_size": 2.7}, "r²SCAN-D4 against ωB97M-V": {"on_each_member's_sign": {"agree": 2, "disagree": 0}, "on_each_pair's_order": {"agree": 1, "disagree": 0}, "mean_difference": 21.0, "mean_absolute_difference_as_percent_of_the_mean_size": 3.9, "mean_absolute_difference_in_changes_between_members_as_percent_of_their_mean_size": 7.2}, "LC-ωPBE-D3(BJ) against ωB97M-V": {"on_each_member's_sign": {"agree": 2, "disagree": 0}, "on_each_pair's_order": {"agree": 1, "disagree": 0}, "mean_difference": 10.0, "mean_absolute_difference_as_percent_of_the_mean_size": 1.8, "mean_absolute_difference_in_changes_between_members_as_percent_of_their_mean_size": 1.8}, "CCSD(T) against ωB97M-V": {"on_each_member's_sign": {"agree": 2, "disagree": 0}, "on_each_pair's_order": {"agree": 1, "disagree": 0}, "mean_difference": -7.6, "mean_absolute_difference_as_percent_of_the_mean_size": 1.4, "mean_absolute_difference_in_changes_between_members_as_percent_of_their_mean_size": 6.3}, "ωB97M-V in C-PCM against ωB97M-V": {"on_each_member's_sign": {"agree": 2, "disagree": 0}, "on_each_pair's_order": {"agree": 1, "disagree": 0}, "mean_difference": -0.5, "mean_absolute_difference_as_percent_of_the_mean_size": 0.1, "mean_absolute_difference_in_changes_between_members_as_percent_of_their_mean_size": 1.8}}}]}